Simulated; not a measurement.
{"formula": "Ta3SiN4", "space_group": "Pm-3m", "property": "vacancy", "of": {"defect": "Ta vacancy", "charge": 0}, "method": {"name": "r²SCAN supercell, relaxed in a fixed cell", "program": "dft", "known_error": "In 25 pure metals the vacancy's energy was 0.3 eV from the measured one on average and up to 1.1 eV off; no alloy or metallic compound was checked, and of magnetic compounds only two oxides, whose O vacancies were 0.3 and 0.9 eV too high."}, "notes": ["The values leave out spin–orbit coupling."], "structure": {"cell": {"a": 4.391}, "sites": [["Ta", "3c", 0, 0.5, 0.5], ["Si", "1a", 0, 0, 0], ["N", "1b", 0.5, 0.5, 0.5], ["N", "3d", 0.5, 0, 0]], "relaxed_in": "r²SCAN", "starting_structure": "an ordered model of a disordered alloy, made by putting other elements into a structure from the Materials Project or the Crystallography Open Database and relaxing it with the learned potential PET-OMat"}, "values": {"formation_energy_with_its_atom_put_in_its_element_eV": null, "element_as": null, "change_of_net_moment_muB": null}, "ground_state": {"method": "r²SCAN", "program": "dft", "energy_above_hull_meV_per_atom": 782, "magnetic_order": "none"}, "notes_on_the_results": {"notes": ["Its energy isn't settled. Of the 18 atoms over 5.4 Å away, it moves 2 by more than the 0.5 Å that is allowed. The largest such move is Si's 0.51 Å, so the supercell may be too small for it, or the crystal unstable. The crystal itself has a lower form, into which the defect lets it relax. With the atom put back, the supercell of 72 atoms relaxes to 339 meV per atom under the crystal, or 24.41 eV in all. There N has moved furthest, by 0.74 Å, and to within 0.1 Å the space group is P-1. The electrons or holes that it frees crowd the bands of so small a supercell, which can make its energy far too high. In a supercell of 72 atoms that repeats every 9.8 Å, the calculation gave −0.93 eV for the vacancy, against bcc Ta (space group Im-3m). The vacancy is set against the supercell relaxed without it, which lies 24.41 eV under the undistorted crystal. A lone vacancy's energy in this crystal may be very different, so nothing here counts as a value. A learned potential (PET-OMat) finds the crystal itself ready to distort, as DFT does, so DFT started from the undistorted crystal. Other minima weren't looked for, and one may be lower."]}, "run_times": {"this_property": ["The learned potential PET-OMat, relaxations of a supercell with a vacancy (71 atoms, 1 defect position): 28 s on 16 vCPUs (AMD EPYC).", "r²SCAN relaxation in a fixed cell, 2 runs (3×3×3 k-mesh): 1.8 min (71 atoms, 18 steps) and 2.0 min (72 atoms, 9 steps) on 16 vCPUs.", "r²SCAN single point, 5 runs: from 26 s (8 atoms, 1,944 k-points) to 5.7 min (72 atoms, 6×6×6 k-mesh) on 16 vCPUs (AMD EPYC), summing to 11 min.", "r²SCAN single point (8 atoms, 243 k-points): 15 s on 4 vCPUs (AMD EPYC).", "Together these used 4.1 vCPU-hours.", "Its runs, timed or not, include those on the perfect crystal, but not any shared ones behind its element's energy."]}}